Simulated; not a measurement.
{"formula": "YRhSb", "space_group": "Pnma", "property": "Mössbauer parameters", "of": {"nucleus": "121Sb"}, "method": {"name": "r²SCAN", "program": "dft", "known_error": "In our tests its isomer shifts missed 16 measured ones by 0.5 mm/s on average, and its quadrupole couplings missed 83 measured ones of various elements, three of them Sb's, by 10% in the median."}, "notes": ["The parameters are for atoms at rest. Velocities are for the γ ray of 37.13 keV. The coupling is eQVzz, for the ground level's tabulated quadrupole moment Q of −543 mb (Stone, IAEA, INDC(NDS)-0833, 2021).", "The isomer shift is against InSb, from the density at the nucleus by a straight line that is fitted to the measured shifts of 16 sites. In our tests that line put InSb itself at +0.47 mm/s, and not at zero. How well it ranks similar crystals hasn't been tested.", "Spin–orbit coupling is left out, which can move the gradients at and beside Sb. In our tests it moved some heavy elements' by next to nothing, and Bi's in Bi₂Se₃ by over half."], "values": {"sites": {"Sb": {"isomer_shift_mm_per_s": 2.34, "quadrupole_coupling_mm_per_s": -3.48, "Vzz_1e21_V_per_m2": 7.93, "asymmetry": 0.18, "Vzz_axis": "at 79° to its shortest bond (to Rh)"}}}, "structure": {"cell": {"a": 7.175, "b": 4.531, "c": 7.824}, "sites": [["Y", "4c", 0.009, 0.25, 0.2021], ["Rh", "4c", 0.3061, 0.25, 0.9174], ["Sb", "4c", 0.1947, 0.25, 0.5917]], "relaxed_in": "r²SCAN", "starting_structure": "a calculated one from the Open Quantum Materials Database"}, "ground_state": {"method": "r²SCAN", "program": "dft", "energy_above_hull_meV_per_atom": 0, "magnetic_order": "none"}, "notes_on_the_results": {"notes": ["By Löwdin's projections, Sb's valence shell holds 1.46 s and 3.65 p electrons, of which the p orbital along the axis of Vzz holds 1.18 electrons, and the two across it 1.23 each on average. These counts move charge from anions to cations, so they compare only between sites with like neighbours, and to about 0.03 electron. In our tests an imbalance of under 0.2 electron followed the gradient poorly. In a few test crystals an s electron was worth about −19 mm/s of shift, and a p electron +1."]}, "run_times": {"this_property": ["r²SCAN single point with electric field gradients, 2 runs (12 atoms): 12 s (360 k-points) and 15 s (756 k-points) on 16 vCPUs.", "r²SCAN single point (12 atoms, 360 k-points): 15 s on 16 vCPUs (AMD EPYC).", "Together these used 11 vCPU-minutes."]}}